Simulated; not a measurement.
{"formula": "YZr4Co5", "space_group": "P4/mmm", "property": "relaxed structure and formation energy", "method": {"name": "r²SCAN", "program": "dft", "known_error": "On magnetic metals in our tests, it missed measured formation enthalpies by 0.08 eV per atom and volumes by 2% on average. Its competing phases and elements may have used any of our builds. Put on one zero, their energies agreed within 0.13 meV per atom in nine of ten, but about one magnetic run in fifty ended in another state."}, "notes": ["The hull is built from a list of measured and predicted phases of these elements, in the same method. Most of those were relaxed by a learned potential and then loosely by DFT, which in a few left the potential's cell as it was.", "In our tests the cohesive energies of 22 transition metals missed by 0.4 eV per atom on average, and a compound carries its elements' errors in proportion.", "The states at the Fermi level are averaged over about 0.1 eV.", "A label such as Zr1 counts that element's sites, in the structure's order.", "The formation energy is relative to hcp Y (ferromagnetic in r²SCAN, unlike the real metal; the moments lower that metal by about 40 meV per Y atom), ω-Zr (lower in r²SCAN than its usual form) and ferromagnetic fcc Co (lower in r²SCAN than its usual form).", "Our list of phases has no other structure of this formula, so none was compared.", "r²SCAN puts the magnetic metals Cr, Fe and Co too low in energy beside many of their compounds, so one that has been made can seem unstable, most of all where that element is among its competing phases. In our tests, the formation energies of CoSb, Co₂P, Zr₂Co, HfCo₂, FeGe, FeSi and Cr₃Si lay about 0.1 to 0.2 eV per atom above measured ones, but those of Pt's alloys with Cr or Fe (CrPt₃, FePt, FePt₃ and Fe₃Pt) lay about as far below.", "r²SCAN can give a metal moments that are too large, or that the real one lacks, and can choose the wrong order."], "values": {"formation_energy_eV_per_atom": -0.283, "energy_above_hull_meV_per_atom": 0, "cohesive_energy_eV_per_atom": 5.33, "band_gap_eV": 0.0, "states_at_fermi_level_per_eV_per_atom": 0.45, "unenhanced_sommerfeld_coefficient_mJ_per_K2_per_mol_of_atoms": 1.06, "density_g_per_cm3": 7.28, "volume_Å3_per_atom": 17.07, "magnetic_order": "ferromagnetic", "kind_of_order_is_decided_in_this_method": true, "net_moment_μB_per_formula_unit": 4.34, "dimensions_of_bonding": 3, "is_polar": false, "nearest_neighbours_Å": {"Zr–Co": 2.7, "Y–Co": 2.97}, "neighbours": {"Y": "8 Co at 2.97 Å, 4 Y at 3.24 Å and 2 Zr at 3.33 Å", "Zr1": "8 Co (4 at 2.70 and 4 at 2.81 Å), 5 Zr (1 at 3.21 and 4 at 3.24 Å) and 1 Y at 3.33 Å", "Zr2": "8 Co (4 at 2.78 and 4 at 2.79 Å) and 6 Zr (1 at 3.19, 1 at 3.21 and 4 at 3.24 Å)", "Co1": "8 Zr at 2.79 Å and 6 Co (2 at 3.17 and 4 at 3.24 Å)", "Co2": "4 Zr at 2.70 Å, 4 Y at 2.97 Å and 5 Co (1 at 3.07 and 4 at 3.24 Å)", "Co3": "8 Zr (4 at 2.78 and 4 at 2.81 Å) and 6 Co (1 at 3.07, 1 at 3.17 and 4 at 3.24 Å)"}, "lowest_mixture_of_other_formulas": [{"formula": "ZrCo", "space_group": "Pm-3m", "share_of_atoms": 0.8, "formation_energy_eV_per_atom": -0.318, "structure_is_from": "the Materials Project"}, {"formula": "YCo", "space_group": "R-3m", "share_of_atoms": 0.2, "formation_energy_eV_per_atom": -0.116, "structure_is_from": "the Materials Project"}], "energy_above_that_mixture_meV_per_atom": -5}, "structure": {"cell": {"a": 3.238, "c": 16.284}, "sites": [["Y", "1a", 0, 0, 0], ["Zr", "2g", 0, 0, 0.2048], ["Zr", "2g", 0, 0, 0.402], ["Co", "1d", 0.5, 0.5, 0.5], ["Co", "2h", 0.5, 0.5, 0.1165], ["Co", "2h", 0.5, 0.5, 0.3053]], "relaxed_in": "r²SCAN", "before_relaxation": {"source": "a guess, made by putting other elements into a known structure and scaling its cell", "space_group": "P4/mmm", "cell": {"a": 3.16, "c": 16.357}, "sites": [["Y", "1a", 0, 0, 0], ["Zr", "2g", 0, 0, 0.215], ["Zr", "2g", 0, 0, 0.4058], ["Co", "1d", 0.5, 0.5, 0.5], ["Co", "2h", 0.5, 0.5, 0.1365], ["Co", "2h", 0.5, 0.5, 0.3169]]}}, "notes_on_the_results": {"notes": ["DFT reaches this structure both by itself and after a learned potential has taken the relaxation's first steps. No distortion of lower symmetry was looked for, except any that an order of spins or orbitals brings, so the crystal may be unstable against one."]}, "run_times": {"relaxation_and_ground_state": ["The learned potential PET-OMat, first guess at the structure, which DFT may not use (10 atoms): 9 s on 4 vCPUs (AMD EPYC).", "r²SCAN single point, 10 runs (10 atoms): from 10 s (50 k-points, spin-polarised) to 37 s (484 k-points, spin-polarised) on 4 vCPUs (AMD EPYC), summing to 3.1 min.", "r²SCAN single point, 21 runs (spin-polarised, light settings): from 10 s (20 atoms, 144 k-points) to 49 s (40 atoms, 108 k-points) on 16 vCPUs (AMD EPYC), summing to 6.4 min.", "r²SCAN relaxation, 3 runs (spin-polarised): from 15 s (10 atoms, 256 k-points, 5 steps) to 94 s (40 atoms, 72 k-points, 5 steps) on 16 vCPUs (AMD EPYC), summing to 2.1 min.", "r²SCAN relaxation (10 atoms, 98 k-points, spin-polarised, 5 steps): 27 s on 4 vCPUs (AMD EPYC).", "r²SCAN single point with band energies (10 atoms, 484 k-points, bands at 141 k-points, spin-polarised): 20 s on 16 vCPUs (AMD EPYC).", "Together these used 2.6 vCPU-hours."]}}